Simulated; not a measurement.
{"formula": "Ag4I2BrCl", "space_group": "I-42m", "property": "effective masses", "method": {"name": "r²SCAN+rVV10 without spin–orbit coupling or phonons, as the bare bands' conductivity masses, averaged over each edge's carriers at 300 K", "program": "The DFT code and BoltzTraP2 26.3.1", "known_error": "In our tests against HSE06 with spin–orbit coupling, r²SCAN's mean masses were 8% off for the electrons of 12 semiconductors and 13% off for the holes of nine, which were mostly too light."}, "notes": ["A carrier's mass is the harmonic mean over directions.", "The distance to the next band is the least at one k-point, among the states within 0.1 eV of the edge.", "Spin–orbit coupling on its heavy atoms can change the masses markedly.", "Coordinates of k are in the reciprocal axes of the conventional cell.", "The remaining notes are on the crystal's structure and ground state.", "r²SCAN+rVV10 puts Cu's and Ag's filled d levels too high, so such a compound's gap is typically 1 to 2 eV too narrow, and can close.", "With spin–orbit coupling a gap in r²SCAN+rVV10 is usually too narrow, so it needn't be nearer the real one than the gap without."], "caution": "Some of these results are doubtful; see the notes after them.", "values": {"electron_mass_mₑ": 0.22, "electron_masses_by_direction_mₑ": {"in the ab plane": 0.21, "along c": 0.22}, "electron_density_of_states_mass_mₑ": 0.21, "effective_density_of_conduction_states_at_300_K_per_cm3": 2.4e+18, "conduction_bottom_at": "Γ", "distance_to_the_next_conduction_band_eV": 1.05, "hole_mass_mₑ": 1.3, "hole_masses_by_direction_mₑ": {"in the ab plane": 1.2, "along c": 1.5}, "hole_density_of_states_mass_mₑ": 4.3, "effective_density_of_valence_states_at_300_K_per_cm3": 2.3e+20, "valence_top_at": "near k = (0.27, 0, 0)", "distance_to_the_next_valence_band_eV": 0.13}, "structure": {"cell": {"a": 7.102, "c": 8.903}, "sites": [["Ag", "8i", 0.2439, 0.2439, 0.3957], ["I", "4d", 0, 0.5, 0.25], ["Br", "2a", 0, 0, 0], ["Cl", "2b", 0, 0, 0.5]], "relaxed_in": "r²SCAN+rVV10", "starting_structure": "a calculated one from the Alexandria database"}, "ground_state": {"method": "r²SCAN+rVV10", "program": "dft", "energy_above_hull_meV_per_atom": 51, "magnetic_order": "none"}, "notes_on_the_results": {"notes": ["HSE06 puts the valence top at Γ, so the holes' masses may differ from these.", "The remaining notes are on the crystal's structure and ground state.", "The crystal's relaxation moved far from the starting structure."]}, "run_times": {"this_property": ["r²SCAN+rVV10 single point with band energies, 3 runs (8 atoms, 75 k-points): from 12 s (bands at 1 k-point) to 24 s (bands at 55 k-points) on 4 vCPUs (Intel Xeon), summing to 54 s.", "r²SCAN+rVV10 single point with band energies, 4 runs (8 atoms, 75 k-points): from 12 s (bands at 257 k-points) to 21 s (bands at 320 k-points) on 16 vCPUs, summing to 62 s.", "BoltzTraP2, band interpolation and Boltzmann transport (8 atoms, 4 bands, 474 irreducible k-points): 9 s on 4 vCPUs (Intel Xeon).", "Together these used 21 vCPU-minutes."]}}